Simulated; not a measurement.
{"formula": "Mg2CdZnS4", "space_group": "I-42m", "property": "point defect", "of": {"defect": "Zn vacancy"}, "method": {"name": "DD-RSH-CAM supercell at one k-point, with the atoms held where r²SCAN left them after a search in PBEsol, and corrected for its size", "program": "VASP 6.6.1, with our DFT code for the band gap and the permittivities, and pydefect 0.10.1 for the correction", "known_error": "This sort of defect wasn't checked systematically, but donors' levels deeper than 0.1 eV were 0.4 eV from measured ones on average, and anion vacancies' 0.2 eV."}, "notes": ["Charges from +4 to −2 were calculated, in a supercell of 48 atoms whose images lie 10.6 Å apart. There, at one mean-value k-point, away from Γ, VASP relaxed 42 defect structures with PBEsol, and then, with r²SCAN, the best at each charge that the defect held. A relaxation stops, often at its first step in the second functional, once it is predicted to gain under 4 meV more in the first or 8 meV in the second, and that gain is counted. One that runs out of steps may have up to 50 meV left. The size correction (after Kumagai and Oba) uses a static permittivity of 7.4 to 7.5 by axis.", "At a charge of 0 or above, the vacancy's holes can bond the anions around it in many ways. So further starting structures brought those anions together, or moved one towards the empty site. The most promising new structures, if any, were also relaxed in r²SCAN, and count where it finds them clearly lower. A still lower one isn't ruled out.", "Only the nearest neighbours are listed, so longer bonds may be left out.", "The remaining notes are on the crystal's structure and ground state.", "The gap in r²SCAN is typically 20 to 30% too narrow, by our tests."], "caution": "Some of these results are doubtful; see the notes after them.", "structure": {"cell": {"a": 5.669, "c": 11.184}, "sites": [["Mg", "4d", 0, 0.5, 0.25], ["Cd", "2a", 0, 0, 0], ["Zn", "2b", 0, 0, 0.5], ["S", "8i", 0.2348, 0.2348, 0.3748]], "relaxed_in": "r²SCAN", "starting_structure": "a calculated one from the Alexandria database"}, "values": {"host_band_gap_eV": 4.31, "stable_charges": [4, 3, 2, 0, -2], "further_charges_may_be_stable": true, "transition_levels": [{"charges": "+4/+3", "above_valence_band_eV": 0.49, "below_conduction_band_eV": 3.81}, {"charges": "+3/+2", "above_valence_band_eV": 0.5, "below_conduction_band_eV": 3.8}, {"charges": "+2/0", "above_valence_band_eV": 1.44, "below_conduction_band_eV": 2.87}, {"charges": "0/-2", "above_valence_band_eV": 2.08, "below_conduction_band_eV": 2.23}]}, "ground_state": {"method": "r²SCAN", "program": "our DFT code", "energy_above_hull_meV_per_atom": 22, "magnetic_order": "none"}, "notes_on_the_results": {"notes": ["VASP then ran DD-RSH-CAM on seven of the defect's structures and on the perfect cell, with the atoms held. Those are the states that were stable in r²SCAN or might become so, and the hybrid hasn't tested any other charge. The valence-band top is the perfect cell's highest level, moved by r²SCAN's step from its k-point to the true top, and the gap of 4.3 eV is DD-RSH-CAM's by our DFT code. DD-RSH-CAM's share of exact exchange falls from 100% at short range to 22% at long range, which is the inverse of the crystal's electronic permittivity, and is half way between at 0.4 Å.", "As the Fermi level rises through the gap, the defect's charge goes from +4 to +3, then +2, then 0, then −2. (+4/+3) lies 0.49 eV above the valence-band top and 3.81 eV below the conduction-band bottom. (+3/+2) lies 0.50 eV above the valence-band top and 3.80 eV below the conduction-band bottom. (+2/0) lies 1.44 eV above the valence-band top and 2.87 eV below the conduction-band bottom. It takes more than one electron at once, and there the charge +1 lies at most 1.44 eV higher (which is what a free hole adds to the charge of 0), so the size of any negative U isn't known. (0/−2) lies 2.08 eV above the valence-band top and 2.23 eV below the conduction-band bottom. It takes more than one electron at once, but there the charge −1 lies 0.05 eV higher, so near that a negative U isn't shown.", "Counting from the valence-band top, the study from r²SCAN's energies, in HSE06's gap of 3.5 eV, has (+3/+2) at 0.02 eV; (+2/0) at 0.82 eV; (0/−1) unsettled at 0.97 eV; (−1/−2) at 1.95 eV. That puts (+3/+2) 3.44 eV, (+2/0) 2.64 eV and (−1/−2) 1.51 eV below HSE06's conduction-band bottom. That study's energy at a charge of −1 isn't plain r²SCAN's, whose self-interaction tends to spread a carrier. The trapped hole's energy is taken from its orbital, as calculated in the same structure without that carrier.", "At a charge of −2, its 4 nearest S (at first 2.35 Å away) move by under 0.05 Å on average. At a charge of 0, its 4 nearest S (at first 2.35 Å away) move by up to 0.5 Å inwards, and two S have formed a bond of 2.12 Å. At a charge of +2, one S atom nearby moves 2.2 Å, into the empty site, and then has 2 S at 2.09 Å. At a charge of +3, with one unpaired electron and 88% of the atoms' spin on two S, one S atom nearby moves 2.4 Å, into the empty site, and then has 2 S at 2.08 Å. At a charge of +4, one S atom nearby moves 2.0 Å, into the empty site, and then has 2 S at 2.00 to 2.09 Å, while one other S atom moves 1.8 Å towards the site, and 4 atoms have between them formed 3 S–S bonds of 2.00 to 2.10 Å.", "At a charge of +4, DD-RSH-CAM leaves a force of 0.9 eV/Å, net of any in the perfect cell, on an atom, so that state might gain up to some tenths of an eV by relaxing. With self-interaction taken out, the study in r²SCAN traps a hole 1.95 eV from the valence-band top, at a charge of −1. Methods can differ by half an eV or more on such a carrier, even on one structure.", "The charge +3 is stable by only 0.01 eV, which is within this method's error, so it may not be stable at all."]}, "run_times": {"this_property": ["Our DFT code, r²SCAN DFPT permittivity and Born charges with their ground state (8 atoms, 75 k-points, further k-points of its own for the field's response): 24 s on 4 vCPUs (AMD EPYC).", "Our DFT code, RPA@r²SCAN dielectric matrix at one q-point with its ground state (8 atoms, 4 k-points, 750 empty bands, 150 eV screening cutoff): 9 s on 16 vCPUs (AMD EPYC).", "Our DFT code, DD-RSH-CAM single point (8 atoms, 75 k-points): 41 s on 16 vCPUs (Intel Xeon Platinum 8259CL).", "Our DFT code, r²SCAN single point (8 atoms, 75 k-points): 8 s on 4 vCPUs (AMD EPYC).", "Our DFT code, HSE06 single point (8 atoms, 75 k-points): 28 s on 16 vCPUs (AMD EPYC).", "Our DFT code, r²SCAN single point with band energies (8 atoms, 5×5×5 k-mesh, bands at 4 k-points): 10 s on 4 vCPUs (AMD EPYC).", "Our DFT code, r²SCAN DFPT Γ-point phonons, permittivity and Born charges with their ground state (8 atoms, 75 k-points, further k-points of its own for the field's response): 15 s on 16 vCPUs (AMD EPYC).", "pydefect, finite-size charge corrections, 55 runs: 2 to 6 s each on 4 vCPUs, summing to 2.6 min.", "Its runs, timed or not, include those on the perfect crystal, and the semilocal search for the defect's structures."]}}